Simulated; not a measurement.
{"formula": "BiZr2O2", "space_group": "I4/mmm", "property": "electric field gradients and quadrupole couplings", "method": {"name": "r²SCAN", "program": "dft", "known_error": "In our tests on 74 crystals, 83 quadrupole couplings of various elements lay typically 10% from the measured ones, and within 25% four times in five, though small ones can be far off."}, "notes": ["The gradients are for atoms at rest. Vzz is the tensor's principal value of largest size. A coupling is the size of eQVzz/h, for the isotope's tabulated quadrupole moment Q (Stone, IAEA, INDC(NDS)-0833, 2021, and for Bi arXiv:2503.19488). The gradients are calculated with harder PAW data than usual, which can change the gradients at elements other than Bi by about a tenth.", "Spin–orbit coupling is left out, which can move the gradients at and beside Bi. In our tests it moved some heavy elements' by next to nothing, and Bi's in Bi₂Se₃ by over half."], "caution": "Some of these results are doubtful; see the notes after them.", "structure": {"cell": {"a": 3.762, "c": 11.509}, "sites": [["Bi", "2a", 0, 0, 0], ["Zr", "4e", 0, 0, 0.3476], ["O", "4d", 0, 0.5, 0.25]], "relaxed_in": "r²SCAN", "starting_structure": "a calculated one from the Alexandria database"}, "values": {"sites": {"Bi": {"Vzz_1e21_V_per_m2": -29.5, "asymmetry": 0.0, "Vzz_axis": "along c", "isotope": "209Bi", "quadrupole_coupling_size_MHz": 301, "highest_NQR_line_MHz": 50.2}, "Zr": {"Vzz_1e21_V_per_m2": -1.47, "asymmetry": 0.0, "isotope": "91Zr", "quadrupole_coupling_size_MHz": 6.27, "highest_NQR_line_MHz": 1.88}, "O": {"Vzz_1e21_V_per_m2": 1.44, "asymmetry": 0.0, "isotope": "17O", "quadrupole_coupling_size_MHz": 0.894, "highest_NQR_line_MHz": 0.268}}}, "ground_state": {"method": "r²SCAN", "program": "dft", "energy_above_hull_meV_per_atom": 67, "magnetic_order": "none"}, "notes_on_the_results": {"notes": ["By Löwdin's projections, Bi's p orbital along the axis of Vzz holds 1.36 electrons, and the two across it 1.26 each on average. These counts move charge from anions to cations, so they compare only between sites with like neighbours, and to about 0.03 electron. In our tests an imbalance of under 0.2 electron followed the gradient poorly.", "At Zr and O, a coarser mesh of k-points may change the gradient by up to a quarter, or by 0.04 × 10²¹ V/m² where it is small."]}, "run_times": {"this_property": ["r²SCAN single point with electric field gradients (5 atoms, 6,561 k-points, 800 eV cutoff): 16 s on 16 vCPUs (AMD EPYC).", "r²SCAN single point with electric field gradients (5 atoms, 2,304 k-points, 800 eV cutoff): 21 s on 4 vCPUs (AMD EPYC).", "r²SCAN single point (5 atoms, 1,125 k-points): 9 s on 4 vCPUs (AMD EPYC).", "Together these used 6.3 vCPU-minutes."]}}